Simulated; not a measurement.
{"conductor": "TiSi2 (C49)", "space_group": "Cmcm (63)", "shape": "a free-standing wire along [100]", "atoms_in_the_bare_cut's_repeat": "Ti2Si4", "nominal_diameter_nm_at_r²SCAN's_lattice": 0.55, "series": ["The wires of TiSi2 (C49) along [100]"], "about": "The ballistic conductance counts the channels that are open along the current, with the atoms at rest. It's the most that this perfect periodic structure could pass, with ideal contacts, and isn't a resistivity: a real line conducts far less once it's longer than a mean free path, and roughness can scatter its surface's states most.", "method": "Plane-wave PAW DFT in VASP, in r²SCAN, PBEsol and RPBE, at 450 eV, with the datasets Si and Ti_pv, about 11 Å of vacuum and no dipole correction. The structure is r²SCAN's, and in PBEsol and RPBE it's scaled evenly to that method's own bulk volume, without being relaxed again. The self-consistent run, which gives the work function, has a Gaussian smearing of 0.06 eV, and k-points that span 60 Å or more. In its fixed potential we took the bands and their slopes at 84 k-points in r²SCAN, on a mesh that is 7 times as fine near the Fermi level. Our own script then continued each level linearly across its cell of that mesh, found the chemical potential at 300 K, and averaged the number of open channels over the electrons' energies. The bulk's values are calculated likewise, along the same direction. The nominal diameter and cross-section are those of a cylinder that holds the conductor's atoms at the bulk's mean volume for an atom. The excess energy is at 0 K, over as much of the bulk crystal as its atoms make. 1 fΩ m² is 10⁻¹⁵ Ω m², and one quantum is 77.5 µS.", "structure_found_by": "Of the round cuts of about this diameter through the crystal, we took the one that breaks the fewest bonds for its girth and keeps near the formula, by a count of bonds and not by DFT. It keeps r²SCAN's bulk lattice along its axis, in the shortest repeat. PBEsol relaxed all its atoms, both as cut and from a shaken start with no symmetry. The shaken one ended no lower, to within 4 meV, so r²SCAN then relaxed the other. Longer repeats and other packings weren't searched, so it needn't be the lowest form, and a real wire might reconstruct or break up. r²SCAN's relaxation has 0.1 eV of smearing, and k-points that span 80 Å or more. With those it also tried a start with parallel moments and one with mixed signs. The cell is 0.044 eV lower with moments, so it was relaxed again with them, and the other methods start from those. Each method's final run also started from larger moments, whose state is taken, with no further relaxation, if it's over 3 meV lower. r²SCAN was also searched again with its final run's settings, from parallel and mixed moments, and the lowest settled state is taken if it's over 3 meV lower, in that method alone and with no further relaxation. Another magnetic order may be lower still.", "tests": "Our sums gave free electrons' exact conductance within 1% in one, two and three dimensions, but they can miscount at a node or a small gap, usually upwards, unless the mesh there is very fine. Several metals' bulk conductances are within about 1% of those that a second code, our DFT code, gave by another method, and CoSi's and CuAl2's within 3%. A finer mesh moved most tested bulks' by at most about 1%. In six wires, of Cu, Ru, Mo, NiAl, CoSi and NbAs, a cutoff of 600 eV, 5 Å more vacuum or denser k-points in the self-consistent run moved r²SCAN's conductance by at most 1.3%, its excess energy by 0.2% and its work function by 0.09 eV (2%). Two other settings matter more. ", "lab_check": "The conductance hasn't been checked against measurements. The work functions missed our check, on 24 clean faces of ten elements, in films of 1.5 nm or more, against Derry, Kern and Worth's recommended values (as arXiv:1902.07811 quotes them). On average r²SCAN's were 0.28 eV (5.9%) off, PBEsol's 0.20 eV (4.2%) and RPBE's 0.41 eV (8.7%), mostly too low, where our mark was 5%. Their changes between faces were 38 to 43% off, against a mark of 35%, though about 89% had the right sign.", "doubts": ["Some of these results are doubtful; see the notes after them."], "results": {"r²SCAN": {"ballistic_conductance_along": {"[100]": {"in_quanta_of_2e2_over_h": 1.5, "per_area_of_the_cross_section_per_fOhm_m2": 0.483, "the_bulk's_per_fOhm_m2": 0.362, "over_the_bulk's": 1.33, "quanta_with_the_chemical_potential_shifted_by_eV": {"-0.2": 2.51, "-0.1": 1.54, "+0.1": 1.58, "+0.2": 1.49}, "percent_in_the_up_spin": 33, "conductivity_over_the_bulk's_if_all_states_had_one_lifetime": 1.32}}, "density_of_states_at_the_chemical_potential_per_eV_and_atom_of_the_conductor": 0.268, "the_bulk's_density_of_states": 0.249, "work_function_eV": 3.77, "excess_energy_eV_per_atom": 1.41, "excess_energy_per_nominal_surface_J_m2": 2.21, "moments_in_the_atoms'_spheres_muB": {"least": -0.11, "most": 0.54, "sum": 0.55}}, "PBEsol": {"lengths_scaled_by": 0.994, "ballistic_conductance_along": {"[100]": {"in_quanta_of_2e2_over_h": 2.34, "per_area_of_the_cross_section_per_fOhm_m2": 0.761, "the_bulk's_per_fOhm_m2": 0.378, "over_the_bulk's": 2.01, "quanta_with_the_chemical_potential_shifted_by_eV": {"-0.2": 4.12, "-0.1": 3.54, "+0.1": 1.97, "+0.2": 2.6}, "percent_in_the_up_spin": 42, "conductivity_over_the_bulk's_if_all_states_had_one_lifetime": 1.52}}, "density_of_states_at_the_chemical_potential_per_eV_and_atom_of_the_conductor": 0.657, "the_bulk's_density_of_states": 0.263, "work_function_eV": 3.82, "excess_energy_eV_per_atom": 1.488, "excess_energy_per_nominal_surface_J_m2": 2.36, "moments_in_the_atoms'_spheres_muB": {"least": 0.0, "most": 0.25, "sum": 0.48}}, "RPBE": {"lengths_scaled_by": 1.0098, "ballistic_conductance_along": {"[100]": {"in_quanta_of_2e2_over_h": 1.87, "per_area_of_the_cross_section_per_fOhm_m2": 0.588, "the_bulk's_per_fOhm_m2": 0.357, "over_the_bulk's": 1.65, "quanta_with_the_chemical_potential_shifted_by_eV": {"-0.2": 3.68, "-0.1": 3.23, "+0.1": 2.19, "+0.2": 2.88}, "percent_in_the_up_spin": 36, "conductivity_over_the_bulk's_if_all_states_had_one_lifetime": 1.44}}, "density_of_states_at_the_chemical_potential_per_eV_and_atom_of_the_conductor": 0.498, "the_bulk's_density_of_states": 0.27, "work_function_eV": 3.69, "excess_energy_eV_per_atom": 1.231, "excess_energy_per_nominal_surface_J_m2": 1.89, "moments_in_the_atoms'_spheres_muB": {"least": -0.01, "most": 0.32, "sum": 0.52}}}, "agreement_on_the_conductance_per_area": {"[100]": {"range_across_methods_as_percent_of_their_mean": 46, "it_is": "above the bulk's in every method"}}, "inside_the_wire": {"about": "In r²SCAN. The shares of the conductance along [100] weigh each state by its projections on the atoms' spheres, which favour d orbitals.", "a_bond_joins_atoms_of_the_ideal_cut_within_A": 3.1, "percent_of_the_bulk's_bonds_lost": 46, "mean_change_in_a_bond's_length_percent": -4.4, "widest_distance_across_between_nuclei_A": 3.8, "percent_of_atoms_that_lost_a_bond": 100, "percent_of_the_conductance_on_those": 100}, "structure_in_r²SCAN": {"repeat_A": [[3.5282, 0.0, 0.0]], "currents'_directions": {"[100]": [1.0, 0.0, 0.0]}, "atoms_A": [["Si", 0.0, 3.827, 5.456], ["Ti", 0.0, 2.175, 7.4], ["Si", 1.764, 3.795, 7.874], ["Si", 1.764, 2.051, 5.688], ["Ti", 0.0, 5.422, 7.419], ["Si", 1.764, 5.53, 5.653]], "their_moments_muB": [0.13, -0.14, 0.0, -0.03, 0.52, 0.03]}, "notes_on_the_results": {"doubts": ["It has moments in r²SCAN, unlike the bulk in these runs. r²SCAN tends to overestimate a metal's moments, so they may be too large or spurious.", "In PBEsol and RPBE the conductance changes by over half within 0.1 eV of the chemical potential, so a small error in the levels would move it much."]}, "run_times": ["r²SCAN relaxation of a bulk crystal, in VASP, 2 runs (6 atoms): 96 to 441 s each on 16 vCPUs (AMD EPYC, Intel Xeon).", "r²SCAN bands of a bulk crystal, in VASP (6 atoms): 3,177 s on 32 vCPUs (Intel Xeon).", "PBEsol relaxation of a bulk crystal, in VASP, 2 runs (6 atoms): 54 to 194 s each on 16 vCPUs (AMD EPYC, Intel Xeon).", "PBEsol bands of a bulk crystal, in VASP (6 atoms): 1,319 s on 32 vCPUs (Intel Xeon).", "RPBE relaxation of a bulk crystal, in VASP, 2 runs (6 atoms): 70 to 260 s each on 16 vCPUs (AMD EPYC, Intel Xeon).", "RPBE bands of a bulk crystal, in VASP (6 atoms): 2,417 s on 32 vCPUs (AMD EPYC).", "PBEsol relaxation of a wire, in VASP, 2 runs (6 atoms): 46 to 48 s each on 16 vCPUs (AMD EPYC).", "r²SCAN relaxation of a wire, in VASP, 2 runs (6 atoms): 105 to 351 s each on 16 vCPUs (AMD EPYC).", "r²SCAN single point of a wire, in VASP, 5 runs (6 atoms): 92 to 210 s each on 16 vCPUs (AMD EPYC, Intel Xeon).", "r²SCAN bands of a wire, in VASP (6 atoms): 440 s on 16 vCPUs (AMD EPYC).", "r²SCAN single point of a bulk crystal, in VASP (6 atoms): 264 s on 16 vCPUs (Intel Xeon).", "PBEsol bands of a wire, in VASP (6 atoms): 264 s on 16 vCPUs (AMD EPYC).", "PBEsol single point of a wire, in VASP (6 atoms): 65 s on 16 vCPUs (AMD EPYC).", "PBEsol single point of a bulk crystal, in VASP (6 atoms): 149 s on 16 vCPUs (Intel Xeon).", "RPBE bands of a wire, in VASP (6 atoms): 439 s on 16 vCPUs (AMD EPYC).", "RPBE single point of a wire, in VASP (6 atoms): 43 s on 16 vCPUs (AMD EPYC).", "RPBE single point of a bulk crystal, in VASP (6 atoms): 105 s on 16 vCPUs (Intel Xeon)."]}